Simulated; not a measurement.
{"formula": "Ir3Si4", "space_group": "Pnma", "property": "core-level shift in X-ray photoemission", "of": {"line": "Ir 4f", "reference": "iridium, in space group 225"}, "method": {"name": "r²SCAN without spin–orbit coupling, with a core electron lifted to the Fermi level on one atom in a supercell of 112 atoms, and the valence electrons relaxed (ΔSCF). Our own script subtracts the reference crystal's result", "program": "VASP 6.6.1", "known_error": "In our tests on 43 lines of metals it missed the measured shifts by 0.3 eV on average, and Pd's and Pt's in intermetallics were about 0.6 too high."}, "notes": ["The sites of Ir are numbered as the structure lists them, and a value without a site is the mean over its atoms.", "A positive shift is a higher binding energy than the reference's. The initial-state part is from the level's depth in the ground state, and the screening part is positive where the hole is screened less well than in the reference. Satellites, vibrations and surfaces are left out.", "The level's depth is from the crystal's own cell, and the screening part from two runs of the supercell with the same settings, with the hole and without. There the hole's atom is a species of its own, and the others may have softer PAW files.", "The reference was calculated at its measured structure."], "structure": {"cell": {"a": 18.9, "b": 3.7, "c": 5.808}, "sites": [["Ir", "4c", 0.0314, 0.25, 0.1964], ["Ir", "4c", 0.1762, 0.25, 0.0012], ["Ir", "4c", 0.3262, 0.25, 0.1069], ["Si", "4c", 0.1437, 0.25, 0.3885], ["Si", "4c", 0.2699, 0.25, 0.7175], ["Si", "4c", 0.4092, 0.25, 0.4227], ["Si", "4c", 0.4503, 0.25, 0.9737]], "relaxed_in": "r²SCAN", "starting_structure": "a calculated one from the Materials Project"}, "values": {"binding_energy_from_the_fermi_level_eV": 60.91, "binding_energy_shift_eV": 0.11, "initial_state_part_eV": -0.4, "screening_part_eV": 0.51, "binding_energy_from_the_fermi_level_by_site_eV": {"Ir1": 61.02, "Ir2": 60.76, "Ir3": 60.94}, "binding_energy_shift_by_site_eV": {"Ir1": 0.22, "Ir2": -0.04, "Ir3": 0.14}, "initial_state_part_by_site_eV": {"Ir1": -0.25, "Ir2": -0.54, "Ir3": -0.41}, "screening_part_by_site_eV": {"Ir1": 0.47, "Ir2": 0.51, "Ir3": 0.55}, "counted_from": "the Fermi level", "reference_counted_from": "the Fermi level"}, "ground_state": {"method": "r²SCAN", "program": "our DFT code", "energy_above_hull_meV_per_atom": 0, "magnetic_order": "none"}, "run_times": {"this_property": ["VASP, r²SCAN ground state with its core levels, 2 runs: 13 s (1 atom, 24×24×24 k-mesh) and 7.6 min (28 atoms, 216 k-points) on 16 vCPUs.", "VASP, r²SCAN ΔSCF core-level binding energy from a ground state and a core-hole run, 4 runs: from 4.0 min (27 atoms, 4×4×4 k-mesh) to 63 min (112 atoms, 18 k-points) on 16 vCPUs, summing to 2.0 h.", "Together these used 34 vCPU-hours.", "Its runs, timed or not, include those on its reference."]}}